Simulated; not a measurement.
{"formula": "Mo2Pd5Pt5", "space_group": "C2/m", "property": "relaxed structure and formation energy", "method": {"name": "r²SCAN", "program": "dft", "known_error": "On alloys and other crystals with few anions or none in our tests, it missed measured formation enthalpies by 0.05 eV per atom and volumes by 1.5% on average. Its competing phases and elements may have used any of our builds. Put on one zero, their energies agreed within 0.13 meV per atom in nine of ten, but about one magnetic run in fifty ended in another state."}, "notes": ["A learned potential took the relaxation's first steps, and DFT finished it. No distortion of lower symmetry was looked for, except any that an order of spins or orbitals brings, so the crystal may be unstable against one.", "The values with spin–orbit coupling rest on a further run, with no atom moved. All the others leave it out.", "The hull is built from a list of measured and predicted phases of these elements, in the same method. Most of those were relaxed by a learned potential and then loosely by DFT, which in a few left the potential's cell as it was.", "In our tests the cohesive energies of 22 transition metals missed by 0.4 eV per atom on average, and a compound carries its elements' errors in proportion.", "The states at the Fermi level are averaged over about 0.1 eV.", "A label such as Pd1 counts that element's sites, in the structure's order.", "The formation energy is relative to bcc Mo, fcc Pd (ferromagnetic in r²SCAN, unlike the real metal; the moments lower that metal by about 10 meV per Pd atom) and fcc Pt.", "Our list of phases has no other structure of this formula, so none was compared."], "structure": {"cell": {"a": 11.773, "b": 3.9, "c": 8.767, "beta": 116.18}, "sites": [["Mo", "4i", 0.0855, 0, 0.755], ["Pd", "2a", 0, 0, 0], ["Pd", "4i", 0.1633, 0, 0.5017], ["Pd", "4i", 0.2549, 0, 0.2537], ["Pt", "2d", 0, 0.5, 0.5], ["Pt", "4i", 0.3318, 0, 0.0003], ["Pt", "4i", 0.4263, 0, 0.7506]], "relaxed_in": "r²SCAN", "before_relaxation": {"source": "a calculated one from the Alexandria database", "space_group": "C2/m", "cell": {"a": 11.85, "b": 3.933, "c": 8.847, "beta": 116.14}, "sites": [["Mo", "4i", 0.0852, 0, 0.7547], ["Pd", "2a", 0, 0, 0], ["Pd", "4i", 0.1633, 0, 0.5016], ["Pd", "4i", 0.2549, 0, 0.2534], ["Pt", "2d", 0, 0.5, 0.5], ["Pt", "4i", 0.3319, 0, 0.0007], ["Pt", "4i", 0.426, 0, 0.7506]]}}, "values": {"formation_energy_eV_per_atom": -0.191, "energy_above_hull_meV_per_atom": 26, "cohesive_energy_eV_per_atom": 5.2, "band_gap_eV": 0.0, "states_at_fermi_level_per_eV_per_atom": 0.8, "unenhanced_sommerfeld_coefficient_mJ_per_K2_per_mol_of_atoms": 1.89, "density_g_per_cm3": 15.62, "volume_Å3_per_atom": 15.05, "magnetic_order": "none", "formation_energy_with_spin_orbit_eV_per_atom": -0.186, "band_gap_with_spin_orbit_eV": 0.0, "states_at_fermi_level_with_spin_orbit_per_eV_per_atom": 0.71, "dimensions_of_bonding": 3, "is_polar": false, "nearest_neighbours_Å": {"Mo–Pt": 2.69, "Pt–Pt": 2.69, "Mo–Pd": 2.73, "Pd–Pt": 2.73}, "neighbours": {"Mo": "7 Pt (2 at 2.69, 3 at 2.74 and 2 at 2.80 Å) and 5 Pd at 2.73 to 2.80 Å [cuboctahedron]", "Pd1": "2 Mo at 2.74 Å, 8 Pt (4 at 2.77 and 4 at 2.78 Å) and 2 Pd at 2.84 Å [cuboctahedron]", "Pd2": "5 Pt (2 at 2.73, 2 at 2.78 and 1 at 2.90 Å), 5 Pd (2 at 2.74, 1 at 2.82 and 2 at 2.83 Å) and 2 Mo at 2.75 and 2.80 Å [cuboctahedron]", "Pd3": "2 Mo at 2.73 Å, 6 Pt (2 at 2.74, 2 at 2.79 and 2 at 2.88 Å) and 4 Pd (2 at 2.74, 1 at 2.82 and 1 at 2.84 Å) [cuboctahedron]", "Pt1": "2 Pt at 2.69 Å, 6 Pd (4 at 2.73 and 2 at 2.74 Å) and 4 Mo at 2.80 Å [cuboctahedron]", "Pt2": "4 Pt (1 at 2.72, 2 at 2.74 and 1 at 2.86 Å), 3 Mo at 2.74 Å and 5 Pd (1 at 2.74, 2 at 2.78 and 2 at 2.79 Å) [cuboctahedron]", "Pt3": "2 Mo at 2.69 Å, 3 Pt (1 at 2.69, 1 at 2.72 and 1 at 2.86 Å) and 7 Pd at 2.77 to 2.90 Å [cuboctahedron]"}, "shortest_distances_of_other_pairs_Å": {"Mo–Mo": 3.9}, "lowest_mixture_of_other_formulas": [{"formula": "MoPd3Pt3", "space_group": "P6_3/m", "share_of_atoms": 0.583, "formation_energy_eV_per_atom": -0.201, "structure_is_from": "OQMD"}, {"formula": "MoPd6Pt2", "space_group": "C2/m", "share_of_atoms": 0.25, "formation_energy_eV_per_atom": -0.141, "structure_is_by_analogy": true}, {"formula": "MoPt2", "space_group": "Immm", "share_of_atoms": 0.167, "formation_energy_eV_per_atom": -0.387, "structure_is_from": "the Materials Project"}], "energy_above_that_mixture_meV_per_atom": 26}, "notes_on_the_results": {"notes": ["No lower state came from starting with parallel or opposed spins."]}, "run_times": {"relaxation_and_ground_state": ["The learned potential PET-MAD, first guess at the structure, which DFT may not use (12 atoms): 15 s on 4 vCPUs (AMD EPYC).", "r²SCAN single point, 4 runs (12 atoms): from 25 s (240 k-points, light settings) to 29 s (54 k-points, spin-polarised) on 4 vCPUs (Intel Xeon), summing to 1.8 min.", "r²SCAN single point, 9 runs: from 8 s (12 atoms, 200 k-points, spin-polarised, light settings) to 1.8 min (24 atoms, 120 k-points, spin-polarised, light settings) on 16 vCPUs, summing to 4.5 min.", "r²SCAN relaxation (12 atoms, 240 k-points, 5 steps): 11 s on 16 vCPUs (AMD EPYC).", "r²SCAN single point with band energies (12 atoms, 240 k-points, bands at 314 k-points): 43 s on 16 vCPUs (Intel Xeon).", "r²SCAN single point with density of states (12 atoms, 108 k-points, 864-point k-mesh for the density of states): 10 s on 16 vCPUs (AMD EPYC).", "r²SCAN+SOC single point with density of states (12 atoms, 108 k-points, 864-point k-mesh for the density of states): 54 s on 16 vCPUs (AMD EPYC).", "Together these used 1.9 vCPU-hours."]}}